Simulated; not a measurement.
{"formula": "Zr2Ni2Ga", "space_group": "Immm", "property": "electric field gradients and quadrupole couplings", "method": {"name": "r²SCAN", "program": "our DFT code", "known_error": "In our tests on 74 crystals, 83 quadrupole couplings of various elements lay typically 10% from the measured ones, and within 25% four times in five, though small ones can be far off."}, "notes": ["The gradients are for atoms at rest. Vzz is the tensor's principal value of largest size. A coupling is the size of eQVzz/h, for the isotope's tabulated quadrupole moment Q (Stone, IAEA, INDC(NDS)-0833, 2021).", "The gradient at Ni is less sure than the known error says. In our repeats of gradients over 0.3 × 10²¹ V/m² that passed our other checks, our DFT code's and VASP's sizes differed by over a quarter at 17 of 48 sites of Ni and 12 of 44 of Ir, against 4% of all others."], "caution": "Some of these results are doubtful; see the notes after them.", "structure": {"cell": {"a": 3.957, "b": 5.147, "c": 7.831}, "sites": [["Zr", "4i", 0, 0, 0.2969], ["Ni", "4g", 0, 0.27, 0], ["Ga", "2b", 0, 0.5, 0.5]], "relaxed_in": "r²SCAN", "starting_structure": "a calculated one from the Alexandria database"}, "values": {"sites": {"Zr": {"Vzz_1e21_V_per_m2": -0.69, "asymmetry": 0.95, "isotope": "91Zr", "quadrupole_coupling_size_MHz": 2.93, "highest_NQR_line_MHz": 0.783}, "Ni": {"Vzz_1e21_V_per_m2": -3.51, "asymmetry": 0.69, "isotope": "61Ni", "quadrupole_coupling_size_MHz": 13.8, "highest_NQR_line_MHz": 7.41}, "Ga": {"Vzz_1e21_V_per_m2": 4.0, "asymmetry": 0.9, "Vzz_axis": "along c", "isotope": "69Ga", "quadrupole_coupling_size_MHz": 16.5, "highest_NQR_line_MHz": 9.3}}}, "ground_state": {"method": "r²SCAN", "program": "our DFT code", "energy_above_hull_meV_per_atom": 40, "magnetic_order": "none"}, "notes_on_the_results": {"notes": ["By Löwdin's projections, Ga's p orbital along the axis of Vzz holds 0.98 electrons, and the two across it 0.96 each on average. These counts move charge from anions to cations, so they compare only between sites with like neighbours, and to about 0.03 electron. In our tests an imbalance of under 0.2 electron followed the gradient poorly.", "At Zr and Ni, a coarser mesh of k-points may change the gradient by up to a quarter, or by 0.04 × 10²¹ V/m² where it is small.", "Where the asymmetry is near 1, Vzz's sign and axis say little.", "The remaining notes are on the crystal's structure and ground state.", "Another structure of this formula, one built by analogy with a form of Zr₂Ni₂In, in space group P4/mbm, lies 15 meV per atom below the crystal."]}, "run_times": {"this_property": ["Our DFT code, r²SCAN single point with electric field gradients (5 atoms, 6,144 k-points): 30 s on 16 vCPUs (Intel Xeon).", "Our DFT code, r²SCAN single point with electric field gradients (5 atoms, 2,304 k-points): 46 s on 4 vCPUs (Intel Xeon).", "Our DFT code, r²SCAN single point (5 atoms, 1,200 k-points): 26 s on 4 vCPUs (Intel Xeon).", "Together these used 13 vCPU-minutes."]}}